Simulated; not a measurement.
{"formula": "Sr2V(BO3)2", "space_group": "R-3m", "property": "electric field gradients and quadrupole couplings", "method": {"name": "r²SCAN+U (U = 1 eV on V)", "program": "dft", "known_error": "In our tests on 74 crystals, none a known magnet or with a U, 83 quadrupole couplings lay typically 10% from the measured ones, but small ones can be far off, and in four salts with nearly degenerate d orbitals Fe's Mössbauer splittings were mostly 1.6 to 3 times too large."}, "notes": ["The gradients are for atoms at rest. Vzz is the tensor's principal value of largest size. A coupling is the size of eQVzz/h, for the isotope's tabulated quadrupole moment Q (Stone, IAEA, INDC(NDS)-0833, 2021).", "The gradients are those of the magnetic state, whose order, uneven filling of the orbitals or slight distortion can give a site a gradient or an asymmetry that the structure's symmetry forbids. Where it makes a site's atoms differ, the largest is given. An NQR line leaves out the hyperfine field of that order, which would split it.", "The remaining notes are on the crystal's structure and ground state.", "In our tests on oxides, the gap in r²SCAN with a U missed measured ones by 0.5 eV on average, and was about as often too wide as too narrow.", "r²SCAN+U can choose the wrong magnetic order, or give one to a crystal that really has none."], "caution": "The crystal's structure or ground state is in some doubt; see the notes after the results.", "values": {"sites": {"Sr": {"Vzz_1e21_V_per_m2": 9.33, "asymmetry": 0.0, "isotope": "87Sr", "quadrupole_coupling_size_MHz": 68.8, "highest_NQR_line_MHz": 11.5}, "V": {"Vzz_1e21_V_per_m2": -0.51, "asymmetry": 0.02, "isotope": "51V", "quadrupole_coupling_size_MHz": 0.645, "highest_NQR_line_MHz": 0.138}, "B": {"Vzz_1e21_V_per_m2": 2.77, "asymmetry": 0.0, "Vzz_axis": "along c", "isotope": "11B", "quadrupole_coupling_size_MHz": 2.72, "highest_NQR_line_MHz": 1.36}, "O": {"Vzz_1e21_V_per_m2": -6.32, "asymmetry": 0.61, "isotope": "17O", "quadrupole_coupling_size_MHz": 3.91, "highest_NQR_line_MHz": 1.1}}}, "structure": {"cell": {"a": 5.206, "c": 16.4}, "sites": [["Sr", "6c", 0, 0, 0.219], ["V", "3a", 0, 0, 0], ["B", "6c", 0, 0, 0.4166], ["O", "18h", 0.1528, 0.8472, 0.5825]], "relaxed_in": "r²SCAN+U (U = 1 eV on V)", "starting_structure": "a calculated one from the Alexandria database"}, "ground_state": {"method": "r²SCAN+U", "program": "dft", "energy_above_hull_meV_per_atom": 12, "magnetic_order": "antiferromagnetic"}, "notes_on_the_results": {"notes": ["By Löwdin's projections, B's p orbital along the axis of Vzz holds 0.54 electrons, and the two across it 0.65 each on average. These counts move charge from anions to cations, so they compare only between sites with like neighbours, and to about 0.03 electron. In our tests an imbalance of under 0.2 electron followed the gradient poorly.", "The remaining notes are on the crystal's structure and ground state.", "The lowest calculated mixture of competing phases rests on the fitted energy of V, with which that metal's compounds are usually off by 0.1 eV for each of its atoms, and seldom by over 0.3. Alloys and other metal-rich compounds of V are left out in r²SCAN+U, and one of them might lower the mixture."]}, "run_times": {"this_property": ["r²SCAN+U single point with electric field gradients (22 atoms, 160 k-points, spin-polarised): 16 s on 16 vCPUs (AMD EPYC).", "r²SCAN+U single point (22 atoms, 160 k-points, spin-polarised): 21 s on 16 vCPUs (AMD EPYC).", "Together these used 9.9 vCPU-minutes."]}}